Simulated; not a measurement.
{"formula": "Ba2GeP2", "space_group": "P2_1/c", "property": "point defect", "of": {"defect": "Si on P's site", "site": ["P", "4e", 0.2446, 0.096, 0.6726]}, "method": {"name": "HSE06 supercell at one k-point, with the atoms held where r²SCAN+rVV10 left them after a search in PBEsol, and corrected for its size", "program": "VASP 6.6.1, with our DFT code for the band gap and the permittivities, and pydefect 0.10.1 for the correction"}, "notes": ["Charges from +1 to −3 were calculated, in a supercell of 60 atoms whose images lie 9.5 Å apart. There, at one mean-value k-point, away from Γ, VASP relaxed 15 defect structures with PBEsol, and then, with r²SCAN+rVV10, the best at each charge that the defect held. A relaxation stops, often at its first step in the second functional, once it is predicted to gain under 4 meV more in the first or 8 meV in the second, and that gain is counted. One that runs out of steps may have up to 50 meV left. The size correction (after Kumagai and Oba) uses a static permittivity of 14.8 to 19.2 by axis. Of two sites it is on the one that is lowest at a charge of −1, by 0.08 eV in PBEsol. Its other charges were started only there, and on another site its levels may differ.", "Only the nearest neighbours are listed, so longer bonds may be left out."], "caution": "Some of these results are doubtful; see the notes after them.", "structure": {"cell": {"a": 8.561, "b": 9.536, "c": 7.493, "beta": 105.97}, "sites": [["Ba", "4e", 0.0077, 0.1427, 0.2611], ["Ba", "4e", 0.4805, 0.6628, 0.0993], ["Ge", "4e", 0.357, 0.0296, 0.9737], ["P", "4e", 0.2369, 0.5988, 0.6582], ["P", "4e", 0.2446, 0.096, 0.6726]], "relaxed_in": "r²SCAN+rVV10", "starting_structure": "a calculated one from the Materials Project"}, "values": {"host_band_gap_eV": 0.94, "stable_charges": [1, 0, -1], "transition_levels": [{"charges": "+1/0", "above_valence_band_eV": 0.06, "below_conduction_band_eV": 0.88}, {"charges": "0/-1", "above_valence_band_eV": 0.51, "below_conduction_band_eV": 0.43}]}, "ground_state": {"method": "r²SCAN+rVV10", "program": "our DFT code", "energy_above_hull_meV_per_atom": 0, "magnetic_order": "none"}, "notes_on_the_results": {"notes": ["VASP then ran HSE06 on four of the defect's structures and on the perfect cell, with the atoms held. Those are the states that were stable in r²SCAN or might become so, and the hybrid hasn't tested any other charge. The valence-band top is the perfect cell's highest level, moved by r²SCAN's step from its k-point to the true top, and the gap of 0.9 eV is HSE06's by our DFT code.", "As the Fermi level rises through the gap, the defect's charge goes from +1 to 0, then −1. (+1/0) lies 0.06 eV above the valence-band top and 0.88 eV below the conduction-band bottom. (0/−1) lies 0.51 eV above the valence-band top and 0.43 eV below the conduction-band bottom.", "Counting from the valence-band top, the study from r²SCAN+rVV10's energies, in the same gap, has (+1/0) at 0.11 eV; (0/−1) at 0.49 eV.", "At a charge of −1, it has 1 Ge at 2.32 Å, where P had 1 Ge at 2.29 Å. At a charge of 0, with one unpaired electron and 47% of the atoms' spin on one Si and one Ge, it has 1 Ge at 2.31 Å, where P had 1 Ge at 2.29 Å. At a charge of +1, it has 1 Ge at 2.29 Å, where P had 1 Ge at 2.29 Å.", "The level (+1/0) lies so near the valence-band top that the charge +1 may not be stable.", "The remaining notes are on the crystal's structure and ground state.", "At its size, the gap in r²SCAN+rVV10 is typically 20 to 40% too narrow, by our tests, and can be under half the real one."], "on_the_method": {"known_error": "Only two deep acceptors' levels were checked, which were 0.06 and 0.13 eV deeper than measured."}}, "run_times": {"this_property": ["Our DFT code, r²SCAN single point (20 atoms, 20 k-points): 18 s on 4 vCPUs (AMD EPYC).", "Our DFT code, r²SCAN single point (20 atoms, 72 k-points): 11 s on 16 vCPUs (AMD EPYC).", "Our DFT code, r²SCAN single point with band energies, 5 runs (20 atoms): from 12 s (36 k-points, bands at 4 k-points) to 28 s (40 k-points, bands at 103 k-points) on 16 vCPUs, summing to 95 s.", "Our DFT code, HSE06 single point with band energies (20 atoms, 36 k-points, bands at 2 k-points): 4.2 min on 32 vCPUs (Intel Xeon).", "Our DFT code, r²SCAN DFPT Γ-point phonons, permittivity and Born charges with their ground state (20 atoms, 40 k-points, further k-points of its own for the field's response): 3.3 min on 16 vCPUs (Intel Xeon).", "pydefect, finite-size charge corrections, 46 runs: 2 to 4 s each on 4 vCPUs, summing to 1.7 min.", "Its runs, timed or not, include those on the perfect crystal, and the semilocal search for the defect's structures."]}}